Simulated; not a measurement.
{"formula": "BaSr6", "space_group": "P-1", "property": "magnetic moments under pressure", "method": {"name": "r²SCAN, from cells of slightly less and more volume with the shape and atoms relaxed, at 0 K", "program": "dft", "known_error": "In our tests of r²SCAN on three strongly magnetic metals, the net moment's fall with pressure was within 12% of the measured one in two of them, but three times too small in YFe₂, and in 29 crystals whose d ln m/d ln V was 1 or more, another meta-GGA found no magnetic order in half, and typically differed by a factor of two in the rest."}, "caution": "Some of these results are doubtful; see the notes after them.", "values": {"log_moment_slope_with_log_volume": null, "hydrostatic_bulk_modulus_GPa": null}, "structure": {"cell": {"a": 4.232, "b": 10.355, "c": 10.771, "alpha": 115.09, "beta": 101.32, "gamma": 97.85}, "sites": [["Ba", "1a", 0, 0, 0], ["Sr", "2i", 0.1467, 0.5652, 0.8551], ["Sr", "2i", 0.303, 0.142, 0.7081], ["Sr", "2i", 0.423, 0.7107, 0.5717]], "relaxed_in": "r²SCAN", "starting_structure": "a calculated one from the Alexandria database"}, "ground_state": {"method": "r²SCAN", "program": "dft", "energy_above_hull_meV_per_atom": 1, "magnetic_order": "antiferromagnetic"}, "notes_on_the_results": {"notes": ["Under pressure the cell has a strain that costs next to nothing, so no slope is given.", "Its elastic constants didn't settle whether the structure is mechanically stable, and these results are for it with its symmetry kept.", "The remaining notes are on the crystal's structure and ground state.", "The crystal's relaxation began in space group R-3 with 7 atoms in the primitive cell, and didn't keep that symmetry.", "DFT often gives a metal weak moments that the real one lacks, so this one's may not be real."]}, "run_times": {"this_property": ["r²SCAN relaxation in a fixed cell, 14 runs (14 atoms, 128 k-points, spin-polarised): from 3.3 min (3 steps) to 22 min (6 steps) on 16 vCPUs (AMD EPYC), summing to 2.4 h."]}}